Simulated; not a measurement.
{"formula": "La2RhGe2", "space_group": "C2/m", "property": "Bader charges", "method": {"name": "r²SCAN, with Bader's analysis of the density", "program": "our DFT code", "known_error": "In our tests on over 100 crystals, our DFT code's and VASP's mean charges of an element differed by 0.01 e in the median, and by about 0.3 e at most, in perchlorates, where our DFT code's match a calculation with all the electrons."}, "notes": ["Sites are numbered by element in the order of the structure's list, and are given only where an element's atoms differ by 0.05 e or more.", "A Bader charge is not an oxidation state: in a salt it's usually smaller, and in an alloy it also counts how the atoms share the space.", "Our own script averages the atoms' charges, and gives any maximum of the density on a bond between two like atoms of a non-metal or metalloid to those atoms.", "Electrons between the atoms, as in an electride, count as an atom's unless the density has a maximum there."], "caution": "The crystal's structure or ground state is in some doubt; see the notes after the results.", "structure": {"cell": {"a": 11.28, "b": 4.295, "c": 11.374, "beta": 118.09}, "sites": [["La", "4i", 0.0963, 0, 0.3899], ["La", "4i", 0.2918, 0, 0.8569], ["Rh", "4i", 0.446, 0, 0.1965], ["Ge", "4i", 0.0453, 0, 0.9182], ["Ge", "4i", 0.3863, 0, 0.3876]], "relaxed_in": "r²SCAN", "starting_structure": "a calculated one from the Alexandria database"}, "values": {"mean_charges_e": {"La": 1.47, "Rh": -1.08, "Ge": -0.93}, "charges_of_unlike_sites_e": {"La1": 1.39, "La2": 1.55, "Ge1": -0.73, "Ge2": -1.13}, "mean_basin_volumes_Å3": {"La": 23.3, "Rh": 24.0, "Ge": 25.4}}, "ground_state": {"method": "r²SCAN", "program": "our DFT code", "energy_above_hull_meV_per_atom": 16, "magnetic_order": "none"}, "notes_on_the_results": {"notes": ["The remaining notes are on the crystal's structure and ground state.", "Learned potentials relaxed some other structures of this formula and put them higher, and DFT didn't calculate them, so one may still be lower."]}, "run_times": {"this_property": ["Our DFT code, r²SCAN single point with Bader charges (10 atoms, 450 k-points): 28 s on 16 vCPUs (AMD EPYC)."]}}